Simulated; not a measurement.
{"formula": "PtAuIn2", "space_group": "P-3m1", "property": "surface energy and work function", "of": {"face": "(1 0 -1 1)", "terminations": ["Pt, with In at 1.34 Å beneath it as cut", "In, with Au at 0.19 Å beneath it as cut"]}, "method": {"name": "r²SCAN on a slab", "program": "dft", "known_error": "In our r²SCAN tests, work functions were 0.2 eV too low on average and up to 0.7 (37 faces of 16 crystals), and five elements' mean surface energies within 21% of measurement; compounds' are untested."}, "notes": ["The surface stress is rough: in our test on one face of a metal, it went from 0.8 to 1.9 N/m with the mesh and the thickness.", "The cut breaks 10.7 Pt–In (2.76 Å), 7.1 Au–In (2.87 Å), 3.6 In–In (3.51 Å) and 3.6 Pt–Au (2.74 Å) bonds per nm², for the two new faces together.", "The slab's two sides differ, so its energy and stress are their means, and any pair of numbers is in the order of the terminations.", "The slab is bare and stoichiometric. A learned potential (PET-OMat) chose its cut and starting positions, from which r²SCAN relaxed it, with its middle held. A reconstruction may have been missed, and no other thickness was tried.", "The values leave out spin–orbit coupling."], "values": {"mean_surface_energy_J_per_m2": 1.07, "work_function_eV": [4.59, 4.01], "mean_tensile_surface_stress_averaged_over_directions_N_per_m": 0.3, "outer_atoms_move_out_from_slab_middle_A": [{"Pt": -0.2}, {"In": -0.15}]}, "structure": {"cell": {"a": 4.249, "c": 5.471}, "sites": [["Pt", "1a", 0, 0, 0], ["Au", "1b", 0, 0, 0.5], ["In", "2d", "1/3", "2/3", 0.2293]], "relaxed_in": "r²SCAN", "starting_structure": "a guess, made by putting other elements into another crystal's structure, and relaxing or resizing it with learned potentials", "slab": {"atoms": 20, "thickness_A": 15.3, "surface_cell": {"a": 4.25, "b": 6.93, "gamma": 72.1}}}, "ground_state": {"method": "r²SCAN", "program": "dft", "energy_above_hull_meV_per_atom": 0, "magnetic_order": "none"}, "notes_on_the_results": {"notes": ["Another cut of this face gives 1.05 J/m²."]}, "run_times": {"this_property": ["The learned potential PET-OMat, first guess at the structure, which DFT may not use (4 atoms): 10 s on 4 vCPUs (AMD EPYC).", "The learned potential PET-OMat, screening and relaxations of candidate slabs, 3 runs (at most 112 atoms): from 24 s (1 face) to 2.4 min (12 faces) on 16 vCPUs, summing to 3.3 min.", "r²SCAN relaxation in a fixed cell, 5 runs (cell with vacuum): from 24 s (16 atoms, 63 k-points, 4 steps) to 2.5 min (40 atoms, 30 k-points, 5 steps) on 16 vCPUs (Intel Xeon), summing to 6.4 min.", "r²SCAN single point, 6 runs: from 26 s (8 atoms, 1,248 k-points) to 2.9 min (40 atoms, 56 k-points, cell with vacuum) on 16 vCPUs, summing to 7.0 min.", "r²SCAN single point, 4 runs: from 18 s (4 atoms, 2,028 k-points) to 74 s (4 atoms, 2,288 k-points) on 4 vCPUs (Intel Xeon), summing to 3.2 min.", "Together these used 4.7 vCPU-hours.", "These runs were for 5 cuts of its faces together."]}}